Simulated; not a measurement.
{"material": "amorphous SiO₂/largely crystalline HfO₂ with an oxide layer of 50% Lu and 50% Nd", "family": "dipole layers between amorphous silica and largely crystalline hafnia", "design": {"dopant": "Lu", "codopant": "Nd", "share": 50}, "added_cations_1e14_per_cm2": {"Lu": 3.63, "Nd": 3.63}, "method": "Learned potentials made this structure. NEP89 quenched the two films, and PET-MAD relaxed them, and then, with every mass set to 25 u, melted the middle of the stack at 5000 K, held it at 3200 K for 4.5 ps, cooled it to 1400 K in 9 ps and then to 100 K, and relaxed it. r²SCAN in our DFT code at 500 eV (PAW, Γ point, dipole correction) then relaxed it for up to 12 steps, towards 0.12 eV/Å. Atoms tagged 0 stayed where the potentials put them, and those tagged 2 moved as one body. The undoped stacks' and crystalline oxides' values were calculated beforehand in our DFT code, with the same PAW files. A threshold shift is the vacuum step of a blank, which is the same stack with a layer of HfO₂, less this stack's. The learned potential is poor for open 4f shells, so it melted La in place of Nd, and only the DFT relaxation tells the two apart. There Nd is trivalent, with its 4f electrons held in the core, so their levels are left out of the gap.", "check_against_measurements": "This method missed its check: for six elements, differences between mean shifts were 0.32 V off, where 0.25 was allowed and predicting no change gives 0.44. That supports a large change's direction, and not its size. The other quantities are unchecked. No measured shift was compared for Lu. No measured shift was compared for Nd.", "limits": "There is no silicon channel, gate metal or fixed charge, and the layer was put at the interface by hand. The potentials have no explicit long-range electrostatics. PET-MAD's energies favour large dipoles more than r²SCAN's do, so it probably exaggerates differences between layers. The slab's free faces can set its gap. The melt's height is fixed by an assumed volume for each oxide, which the added thickness mostly repeats.", "note": "This is one small glass. Its step scatters from glass to glass by 0.6 to 1.2 V, depending on the layer, so only the mean of many is a prediction. A state's shares are as our DFT code divides it among the atoms, and another division would give other shares.", "caution": "Some of these results are doubtful; see the notes after them.", "zero_of_the_shifts": "The blank only adds HfO₂ to HfO₂, which should shift nothing, yet its vacuum step lies 0.26 ± 0.05 V from that of the stack with no layer, for an unknown cause. So the zero of these shifts is unsure by about that much, and those from the blank were mostly more negative than the measured ones.", "threshold_shift_of_all_cells_V": {"mean": -0.295, "standard_error": 0.064, "cells": 128, "mean_from_the_stack_with_no_layer": -0.03}, "r2SCAN": {"vacuum_step_hafnia_less_silica_eV": -1.3, "slab_gap_eV": 3.891, "highest_filled_state_shares": {"O": 0.94, "Si": 0.03, "Hf": 0.01, "Nd": 0.01, "Lu": 0.0}, "lowest_empty_state_shares": {"O": 0.44, "Si": 0.0, "Hf": 0.55, "Nd": 0.01, "Lu": 0.0}, "threshold_shift_V": 0.324, "largest_force_left_eV_per_angstrom": 0.082, "dopants": {"Lu": {"effective_coordination_number": 5.07, "oxygen_bond_angstrom": 2.195, "share_of_its_oxygens_on_Si": 0.59, "share_of_its_oxygens_on_Hf": 0.53}, "Nd": {"effective_coordination_number": 5.88, "oxygen_bond_angstrom": 2.412, "share_of_its_oxygens_on_Si": 0.4, "share_of_its_oxygens_on_Hf": 0.7}}, "Si_O_Si_bridges": 40, "oxygens_on_one_Si": 16, "O_O_bonds": 0}, "structure_from_the_learned_potentials": {"cell_angstrom": [10.5, 10.5, 29.0], "elements": "O O O O O O Si O Si Si Si O O O O O Si Si Si O O O O O O Si Si Si O O O Si O O O O Si O O O O Si O O O O Si Si O O Si Si O O Si O O O O O Si Si Si Si O O O Si O O O Si O O Hf O O Hf O Hf O O O Hf O Hf O O O O Hf O Hf Hf Hf Hf O O O O O O Hf O O O Hf O Hf O O O O Hf O O Hf Hf O O O Hf O O Hf O Hf O O O Hf Hf O O O Hf Hf O O O O Hf O O O O O Nd O Lu O O O O Nd O O Lu Lu Nd Lu Nd O O", "tags": "10111001101101000101001001100010000101111001000010001111001111100101010121112212222122111221211121121122211112112222121221122112211122122111222111111111111111111111", "positions_angstrom": [[7.908, 2.762, 9.585], [5.072, 6.774, 6.392], [5.588, 5.862, 9.996], [5.383, 0.476, 15.394], [10.5, 8.234, 11.812], [7.881, 7.636, 6.054], [1.552, 8.604, 6.397], [6.896, 8.165, 10.716], [3.987, 5.683, 9.72], [4.148, 9.952, 6.23], [7.115, 9.765, 11.085], [3.504, 7.152, 10.183], [2.979, 3.093, 6.299], [3.612, 0.355, 13.066], [3.766, 5.393, 8.121], [9.77, 1.144, 8.486], [4.413, 2.364, 6.53], [6.861, 6.876, 15.047], [8.202, 1.289, 8.89], [3.325, 4.508, 10.612], [1.189, 4.68, 7.881], [5.832, 3.13, 6.222], [2.45, 9.084, 11.452], [2.469, 7.542, 7.262], [9.342, 5.638, 5.333], [0.632, 6.742, 11.743], [4.358, 0.836, 11.688], [9.357, 4.074, 5.78], [6.7, 7.83, 8.246], [0.802, 9.751, 7.26], [0.717, 6.437, 10.118], [0.252, 5.694, 8.742], [4.373, 0.968, 5.682], [9.897, 6.681, 7.741], [2.63, 5.498, 5.798], [7.936, 5.776, 9.744], [3.447, 0.871, 8.684], [7.816, 1.037, 14.761], [0.55, 9.959, 9.9], [4.394, 2.472, 11.733], [10.361, 5.842, 12.882], [7.42, 2.819, 6.502], [1.883, 1.278, 8.5], [4.0, 4.598, 13.202], [0.444, 3.66, 5.692], [4.423, 2.023, 8.119], [1.805, 4.212, 6.424], [0.62, 0.262, 8.5], [5.694, 2.795, 14.066], [3.784, 10.035, 7.822], [9.432, 7.019, 6.201], [6.34, 7.835, 6.668], [8.194, 9.904, 12.234], [9.979, 4.419, 9.435], [6.788, 6.944, 9.645], [2.138, 6.693, 12.32], [8.34, 2.939, 5.094], [7.462, 1.465, 7.436], [4.484, 7.922, 12.69], [3.666, 0.572, 10.241], [3.326, 3.702, 12.066], [8.52, 4.226, 10.032], [3.265, 7.706, 11.7], [3.541, 6.37, 6.847], [8.438, 3.956, 7.178], [7.598, 0.064, 9.725], [2.795, 9.296, 5.524], [6.331, 1.75, 15.063], [5.598, 9.187, 6.104], [0.631, 0.118, 12.562], [0.24, 7.899, 5.658], [0.914, 9.532, 11.403], [7.842, 3.219, 21.888], [2.908, 8.173, 15.516], [1.505, 9.416, 20.045], [4.04, 4.798, 20.228], [7.841, 10.22, 21.888], [4.003, 1.465, 22.385], [6.688, 0.938, 19.04], [1.338, 6.714, 23.48], [7.885, 1.467, 23.845], [10.37, 6.716, 22.086], [10.369, 3.216, 22.088], [4.995, 3.214, 19.538], [2.632, 4.965, 23.856], [1.338, 3.214, 23.48], [1.672, 0.725, 19.367], [2.847, 2.325, 15.617], [9.694, 1.823, 20.148], [7.885, 4.966, 23.843], [6.592, 3.214, 23.475], [10.222, 8.379, 14.827], [9.255, 4.965, 22.372], [8.26, 2.127, 18.782], [8.981, 2.683, 15.71], [5.075, 10.194, 19.636], [0.192, 1.464, 23.901], [4.282, 1.49, 20.33], [10.261, 1.843, 14.316], [5.445, 1.464, 23.906], [8.911, 1.168, 17.215], [5.39, 5.46, 17.744], [1.338, 10.214, 23.481], [0.191, 4.966, 23.902], [2.591, 6.718, 21.899], [0.216, 6.639, 16.657], [0.985, 2.76, 19.967], [8.82, 8.798, 17.569], [1.228, 8.528, 16.353], [10.368, 10.214, 22.089], [10.035, 8.635, 20.264], [4.084, 2.781, 17.895], [5.116, 10.214, 22.093], [6.592, 6.713, 23.474], [2.632, 1.468, 23.857], [5.445, 8.463, 23.906], [2.674, 1.304, 17.355], [9.255, 1.465, 22.373], [1.24, 2.739, 17.944], [2.59, 3.219, 21.897], [7.842, 6.718, 21.888], [7.333, 5.079, 17.76], [0.046, 4.374, 15.426], [2.633, 8.467, 23.854], [4.004, 8.464, 22.383], [2.546, 5.313, 17.29], [0.667, 4.766, 17.422], [5.445, 4.964, 23.906], [7.884, 8.466, 23.842], [9.015, 3.795, 17.539], [9.663, 6.371, 14.879], [8.383, 8.082, 19.249], [0.191, 8.463, 23.902], [5.116, 3.214, 22.093], [3.66, 8.728, 20.243], [6.592, 10.213, 23.475], [9.256, 8.464, 22.372], [4.144, 10.418, 17.958], [6.46, 8.756, 19.148], [7.953, 6.333, 16.201], [5.116, 6.714, 22.091], [4.003, 4.964, 22.384], [2.59, 10.22, 21.898], [8.24, 6.167, 19.038], [6.234, 8.322, 15.37], [6.916, 3.644, 19.193], [8.359, 3.96, 14.268], [7.033, 10.043, 16.936], [1.859, 3.107, 12.563], [4.418, 9.153, 14.398], [8.545, 4.016, 11.64], [6.826, 2.686, 16.373], [5.767, 0.025, 11.628], [5.78, 5.716, 14.864], [4.15, 4.256, 15.768], [1.558, 0.048, 16.098], [7.909, 6.828, 13.807], [9.404, 10.214, 13.8], [1.901, 1.344, 14.023], [3.667, 6.624, 18.83], [10.161, 3.691, 13.019], [6.47, 4.599, 12.88], [0.536, 4.59, 19.509], [1.732, 8.408, 18.37]]}, "structure_after_r2SCAN": {"cell_angstrom": [10.5, 10.5, 29.0], "elements": "O O O O O O Si O Si Si Si O O O O O Si Si Si O O O O O O Si Si Si O O O Si O O O O Si O O O O Si O O O O Si Si O O Si Si O O Si O O O O O Si Si Si Si O O O Si O O O Si O O Hf O O Hf O Hf O O O Hf O Hf O O O O Hf O Hf Hf Hf Hf O O O O O O Hf O O O Hf O Hf O O O O Hf O O Hf Hf O O O Hf O O Hf O Hf O O O Hf Hf O O O Hf Hf O O O O Hf O O O O O Nd O Lu O O O O Nd O O Lu Lu Nd Lu Nd O O", "tags": "10111001101101000101001001100010000101111001000010001111001111100101010121112212222122111221211121121122211112112222121221122112211122122111222111111111111111111111", "positions_angstrom": [[7.918, 2.766, 9.561], [5.072, 6.774, 6.392], [5.62, 5.867, 10.037], [5.519, 0.689, 15.233], [10.574, 8.268, 11.756], [7.881, 7.636, 6.054], [1.552, 8.604, 6.397], [6.932, 8.171, 10.713], [4.018, 5.731, 9.701], [4.148, 9.952, 6.23], [7.16, 9.774, 11.064], [3.585, 7.231, 10.114], [2.979, 3.093, 6.299], [3.683, 0.436, 12.997], [3.766, 5.393, 8.121], [9.77, 1.144, 8.486], [4.413, 2.364, 6.53], [6.999, 7.093, 14.9], [8.202, 1.289, 8.89], [3.321, 4.566, 10.555], [1.189, 4.68, 7.881], [5.832, 3.13, 6.222], [2.51, 9.145, 11.407], [2.469, 7.542, 7.262], [9.342, 5.638, 5.333], [0.736, 6.8, 11.658], [4.438, 0.912, 11.635], [9.357, 4.074, 5.78], [6.7, 7.83, 8.246], [0.802, 9.751, 7.26], [0.801, 6.477, 10.047], [0.252, 5.694, 8.742], [4.373, 0.968, 5.682], [9.897, 6.681, 7.741], [2.63, 5.498, 5.798], [7.944, 5.788, 9.634], [3.447, 0.871, 8.684], [7.928, 1.225, 14.606], [0.56, 9.935, 9.864], [4.464, 2.542, 11.656], [10.44, 5.885, 12.737], [7.42, 2.819, 6.502], [1.883, 1.278, 8.5], [4.108, 4.721, 13.092], [0.444, 3.66, 5.692], [4.423, 2.023, 8.119], [1.805, 4.212, 6.424], [0.62, 0.262, 8.5], [5.85, 3.035, 13.938], [3.784, 10.035, 7.822], [9.432, 7.019, 6.201], [6.34, 7.835, 6.668], [8.265, 9.935, 12.181], [10.002, 4.434, 9.491], [6.804, 6.96, 9.636], [2.236, 6.756, 12.25], [8.34, 2.939, 5.094], [7.462, 1.465, 7.436], [4.585, 8.027, 12.602], [3.713, 0.589, 10.226], [3.414, 3.782, 12.003], [8.497, 4.248, 9.977], [3.352, 7.786, 11.64], [3.541, 6.37, 6.847], [8.438, 3.956, 7.178], [7.616, 0.038, 9.683], [2.795, 9.296, 5.524], [6.463, 1.963, 14.914], [5.598, 9.187, 6.104], [0.685, 0.204, 12.463], [0.24, 7.899, 5.658], [0.971, 9.568, 11.362], [8.09, 3.46, 21.584], [3.052, 8.305, 15.363], [1.716, 9.615, 19.779], [4.206, 5.059, 19.947], [8.09, 10.461, 21.584], [4.252, 1.706, 22.081], [6.891, 1.126, 18.793], [1.586, 6.956, 23.176], [8.134, 1.708, 23.541], [10.618, 6.958, 21.782], [10.617, 3.457, 21.784], [5.163, 3.483, 19.234], [2.881, 5.206, 23.552], [1.587, 3.456, 23.177], [1.891, 0.903, 19.086], [2.994, 2.517, 15.379], [9.932, 2.012, 19.899], [8.134, 5.208, 23.539], [6.841, 3.455, 23.171], [10.372, 8.483, 14.627], [9.504, 5.207, 22.069], [8.454, 2.326, 18.592], [9.13, 2.882, 15.55], [5.269, 10.418, 19.364], [0.44, 1.706, 23.597], [4.487, 1.741, 20.027], [10.346, 1.99, 14.143], [5.694, 1.705, 23.602], [9.079, 1.351, 17.024], [5.555, 5.595, 17.55], [1.587, 10.455, 23.177], [0.44, 5.207, 23.598], [2.84, 6.959, 21.595], [0.354, 6.797, 16.474], [1.217, 2.971, 19.728], [9.005, 9.001, 17.245], [1.355, 8.68, 16.148], [10.616, 10.456, 21.786], [10.219, 8.876, 19.958], [4.27, 2.985, 17.602], [5.365, 10.456, 21.789], [6.84, 6.955, 23.17], [2.881, 1.709, 23.553], [5.693, 8.705, 23.602], [2.872, 1.499, 17.099], [9.504, 1.706, 22.069], [1.464, 2.949, 17.718], [2.839, 3.46, 21.594], [8.091, 6.96, 21.584], [7.508, 5.253, 17.566], [0.207, 4.508, 15.27], [2.882, 8.708, 23.551], [4.253, 8.706, 22.079], [2.723, 5.521, 17.069], [0.845, 4.954, 17.219], [5.694, 5.206, 23.602], [8.133, 8.707, 23.538], [9.188, 3.975, 17.371], [9.777, 6.474, 14.711], [8.581, 8.296, 18.93], [0.439, 8.705, 23.599], [5.365, 3.456, 21.789], [3.892, 8.924, 19.946], [6.841, 10.455, 23.171], [9.504, 8.706, 22.068], [4.362, 10.618, 17.684], [6.669, 8.995, 18.828], [8.091, 6.517, 16.025], [5.365, 6.955, 21.787], [4.252, 5.206, 22.08], [2.839, 10.462, 21.595], [8.435, 6.373, 18.795], [6.432, 8.559, 15.247], [7.102, 3.835, 19.003], [8.504, 4.212, 14.159], [7.201, 10.321, 16.753], [1.941, 3.205, 12.468], [4.571, 9.315, 14.29], [8.473, 4.09, 11.58], [6.992, 2.883, 16.223], [5.84, 0.086, 11.602], [5.856, 5.987, 14.739], [4.279, 4.453, 15.588], [1.714, 0.21, 15.878], [8.002, 6.973, 13.63], [9.482, 10.33, 13.726], [1.973, 1.454, 13.9], [3.867, 6.848, 18.555], [10.222, 3.762, 12.813], [6.572, 4.854, 12.824], [0.699, 4.778, 19.3], [1.927, 8.557, 18.141]]}, "notes_on_the_results": {"known_limit": "Where our DFT code holds a lanthanide's 4f shell in the core, it uses pslibrary's PAW files with an added f projector. That projector was set by agreement with VASP, so a repeat in VASP isn't wholly independent. "}, "run_times": ["melt and quench of 2 cells with the learned potential PET-MAD, 64 runs (164 atoms): 2,451 to 6,297 s each on 4 vCPUs (AMD EPYC, Intel Xeon).", "r²SCAN relaxation in our DFT code, 128 runs (164 atoms): 128 to 1,250 s each on 16 vCPUs (AMD EPYC, Intel Xeon).", "HSE06 single point in our DFT code, 4 runs (164 atoms): 422 to 1,020 s each on 16 vCPUs (AMD EPYC, Intel Xeon)."]}